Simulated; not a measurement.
{"formula": "Ta4Nb3Mn", "space_group": "P4/mmm", "property": "plasma frequency and Fermi velocity", "method": {"name": "r²SCAN", "program": "The DFT code and BoltzTraP2 26.3.1", "known_error": "In our tests on 28 metals, its plasma frequencies missed the measured ones by 13% in the median and were mostly too high, most of all in the magnets Fe and FeSn, at 1.7 and 2.6 times the measured."}, "notes": ["BoltzTraP2 interpolated the bands from 2436 irreducible k-points. The sums over the Fermi surface are at 300 K, without spin–orbit coupling. The plasma frequency is Drude's, unscreened. All electrons are taken to have one mean free path λ, which isn't calculated. Correlations that make electrons heavier are left out."], "structure": {"cell": {"a": 3.21, "c": 13.234}, "sites": [["Ta", "2g", 0, 0, 0.1303], ["Ta", "2g", 0, 0, 0.388], ["Nb", "1c", 0.5, 0.5, 0], ["Nb", "2h", 0.5, 0.5, 0.2564], ["Mn", "1d", 0.5, 0.5, 0.5]], "relaxed_in": "r²SCAN", "starting_structure": "a calculated one from the Alexandria database"}, "values": {"plasma_frequency_eV": 6.72, "rms_fermi_velocity_1e5_m_per_s": 5.34, "resistivity_times_mean_free_path_1e-16_ohm_m2": 6.19, "lowest_plasma_frequency_eV": 4.53, "highest_plasma_frequency_eV": 7.58, "resistivity_times_mean_free_path_along_best_axis_1e-16_ohm_m2": 4.89, "resistivity_times_mean_free_path_along_worst_axis_1e-16_ohm_m2": 13.2}, "ground_state": {"method": "r²SCAN", "program": "dft", "energy_above_hull_meV_per_atom": 58, "magnetic_order": "none"}, "notes_on_the_results": {"notes": ["The plasma frequency is 7.58 eV in the ab plane and 4.53 along c, with a root mean square of 6.72. On their own k-mesh, these sums have 1.03 states per eV and atom at the Fermi level.", "The resistivity times λ is 4.89 × 10⁻¹⁶ Ω m² in the ab plane and 13.2 along c, with a harmonic mean of 6.19."]}, "run_times": {"this_property": ["r²SCAN single point with band energies, 2 runs (8 atoms, 324 k-points): 12 s (bands at 72 k-points) and 17 s (bands at 162 k-points) on 4 vCPUs (AMD EPYC).", "r²SCAN single point with band energies, 8 runs (8 atoms, 324 k-points): from 11 s (bands at 320 k-points) to 18 s (bands at 1,218 k-points) on 16 vCPUs (AMD EPYC), summing to 1.8 min.", "BoltzTraP2, band interpolation and Boltzmann transport, 5 runs (8 atoms, 9 bands): from 7 s (72 irreducible k-points) to 46 s (2,436 irreducible k-points) on 4 vCPUs (AMD EPYC), summing to 79 s.", "Together these used 36 vCPU-minutes."]}}